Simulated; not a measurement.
{"formula": "La2Cu2Ge3", "space_group": "Cmcm", "property": "plasma frequency and Fermi velocity", "method": {"name": "r²SCAN", "program": "The DFT code and BoltzTraP2 26.3.1", "known_error": "In our tests on 28 metals, its plasma frequencies missed the measured ones by 13% in the median and were mostly too high, most of all in the magnets Fe and FeSn, at 1.7 and 2.6 times the measured."}, "notes": ["BoltzTraP2 interpolated the bands from 2423 irreducible k-points. The sums over the Fermi surface are at 300 K, without spin–orbit coupling. The plasma frequency is Drude's, unscreened. All electrons are taken to have one mean free path λ, which isn't calculated. Correlations that make electrons heavier are left out."], "values": {"plasma_frequency_eV": 2.36, "rms_fermi_velocity_1e5_m_per_s": 4.69, "resistivity_times_mean_free_path_1e-16_ohm_m2": 44.3, "lowest_plasma_frequency_eV": 1.4, "highest_plasma_frequency_eV": 2.72, "resistivity_times_mean_free_path_along_best_axis_1e-16_ohm_m2": 33.5, "resistivity_times_mean_free_path_along_worst_axis_1e-16_ohm_m2": 122}, "structure": {"cell": {"a": 4.485, "b": 18.624, "c": 6.861}, "sites": [["La", "4c", 0, 0.0517, 0.25], ["La", "4c", 0, 0.8373, 0.25], ["Cu", "8f", 0, 0.3143, 0.5694], ["Ge", "4c", 0, 0.2221, 0.25], ["Ge", "8f", 0, 0.4375, 0.0676]], "relaxed_in": "r²SCAN", "starting_structure": "a calculated one from the Alexandria database"}, "ground_state": {"method": "r²SCAN", "program": "dft", "energy_above_hull_meV_per_atom": 59, "magnetic_order": "none"}, "notes_on_the_results": {"notes": ["The plasma frequency is 2.72 eV along a, 2.71 along c and 1.40 along b, with a root mean square of 2.36. On their own k-mesh, these sums have 0.20 states per eV and atom at the Fermi level.", "The resistivity times λ is 33.5 × 10⁻¹⁶ Ω m² along c, 33.7 along a and 122 along b, with a harmonic mean of 44.3."]}, "run_times": {"this_property": ["r²SCAN single point with band energies, 11 runs (14 atoms, 162 k-points): from 19 s (bands at 62 k-points) to 67 s (bands at 807 k-points) on 16 vCPUs, summing to 8.4 min.", "BoltzTraP2, band interpolation and Boltzmann transport, 5 runs (14 atoms): from 2 s (6 bands, 62 irreducible k-points) to 29 s (7 bands, 2,423 irreducible k-points) on 4 vCPUs (Intel Xeon), summing to 42 s.", "Together these used 2.3 vCPU-hours."]}}